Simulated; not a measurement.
{"formula": "AgSeO3", "space_group": "C2/m", "property": "band gap and magnetic moments under pressure", "method": {"name": "r²SCAN+rVV10, from cells of slightly less and more volume with the shape and atoms relaxed, at 0 K", "program": "dft", "known_error": "In our tests of r²SCAN on nine mostly stiff crystals without moments, the gap's dE/d ln V was on average 1.0 eV from the measured one and its dE/dP 7 meV per GPa, though a soft crystal's error per GPa can be many times that, and those tests say nothing of a magnet's slopes."}, "notes": ["Its molecules, chains or layers are only weakly bound to one another, so the modulus, and any slope per GPa, is rough.", "The remaining notes are on the crystal's structure and ground state.", "Without a U, the gap in r²SCAN+rVV10 of a compound with moments on an open d shell can be several times too narrow.", "r²SCAN+rVV10 can choose the wrong magnetic order, or give one to a crystal that really has none."], "caution": "Some of these results are doubtful; see the notes after them.", "structure": {"cell": {"a": 6.385, "b": 7.591, "c": 7.249, "beta": 117.92}, "sites": [["Ag", "4e", 0.25, 0.25, 0], ["Se", "4i", 0.1647, 0, 0.3554], ["O", "4i", 0.1286, 0, 0.848], ["O", "8j", 0.2728, 0.1787, 0.2915]], "relaxed_in": "r²SCAN+rVV10", "starting_structure": "a calculated one, made by putting other elements into a structure from the Materials Project or the Crystallography Open Database and relaxing it with the learned potential PET-OMat"}, "values": {"gap_slope_with_pressure_meV_per_GPa": -46.9, "gap_slope_with_log_volume_eV": 1.21, "least_direct_gap_slope_with_log_volume_eV": 0.51, "log_moment_slope_with_log_volume": -0.04, "hydrostatic_bulk_modulus_GPa": 25.7}, "ground_state": {"method": "r²SCAN+rVV10", "program": "dft", "energy_above_hull_meV_per_atom": 56, "band_gap_eV": 0.42, "magnetic_order": "antiferromagnetic"}, "notes_on_the_results": {"notes": ["With 2% less and more volume (steps of 0.02 in ln V), and the shape and atoms relaxed, in the same magnetic order, the pressure changes by +0.56 and −0.47 GPa, which is a bulk modulus of 25.7 GPa. Each 1% of volume changes a by 0.73%, b by 0.05% and c by 0.28%, and the angles too.", "The r²SCAN+rVV10 gap changes by −24 meV when squeezed and by +24 meV when stretched, so dE/d ln V is 1.21 eV and dE/dP is −46.9 meV per GPa.", "The least direct gap changes by −10 meV when squeezed and by +11 meV when stretched, so its dE/d ln V is 0.51 eV and its dE/dP is −20.0 meV per GPa.", "The integral of the spin density's size, which is 0.16 μB per atom, changes by +0.06% when squeezed and by −0.08% when stretched, so d ln m/d ln V is −0.04.", "In this method a strain lowers the structure's energy, so it is mechanically unstable, and these results are for it with its symmetry kept.", "A slope of under 1 eV in the volume is within the method's error, so even its sign is unsure.", "The remaining notes are on the crystal's structure and ground state.", "Another structure of this formula, one built by analogy in space group Pnma, lies 36 meV per atom below the crystal."]}, "run_times": {"this_property": ["r²SCAN+rVV10 relaxation in a fixed cell, 9 runs (20 atoms, 120 k-points, spin-polarised): from 20 s (1 step) to 49 s (4 steps) on 16 vCPUs (AMD EPYC), summing to 5.5 min.", "r²SCAN+rVV10 single point with band energies, 3 runs (20 atoms, 120 k-points, spin-polarised): from 17 s (bands at 56 k-points) to 34 s (bands at 64 k-points) on 16 vCPUs (AMD EPYC), summing to 83 s.", "Together these used 1.8 vCPU-hours."]}}